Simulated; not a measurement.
{"formula": "C8H8B2F4", "space_group": "P2_1/c", "property": "spin–orbit splittings at the band edges", "method": {"name": "r²SCAN with spin–orbit coupling", "program": "dft", "known_error": "In our tests on 11 semiconductors with no atom heavier than tellurium, r²SCAN's split-off energies were typically 5% under the measured ones (in Carrier and Wei, arXiv:cond-mat/0403409), while its gaps are usually too narrow, and its spin splittings have had only one test against measurement (Sakano et al., arXiv:1205.3005)."}, "notes": ["The bands, and so the gap, were made self-consistent with spin–orbit coupling, with no atom moved.", "The crystal has an inversion, which with time reversal keeps every level twofold, so no band's spins are split.", "Coordinates of k are in the reciprocal axes of the conventional cell.", "The remaining notes are on the crystal's structure and ground state.", "In a crystal of molecules, the gap in r²SCAN+rVV10 was typically 35 to 45% narrower than by G₀W₀ in our tests."], "structure": {"cell": {"a": 6.247, "b": 4.76, "c": 14.021, "beta": 101.85}, "sites": [["C", "4e", 0.008, 0.2142, 0.4316], ["C", "4e", 0.1874, 0.5616, 0.0737], ["C", "4e", 0.1898, 0.1491, 0.5051], ["C", "4e", 0.3896, 0.6209, 0.149], ["H", "4e", 0.3401, 0.2327, 0.0087], ["H", "4e", 0.3605, 0.5965, 0.2226], ["H", "4e", 0.4441, 0.6628, 0.6435], ["H", "4e", 0.4777, 0.5189, 0.8595], ["B", "4e", 0.0346, 0.0428, 0.8616], ["F", "4e", 0.1191, 0.0409, 0.2131], ["F", "4e", 0.2225, 0.597, 0.3737]], "relaxed_in": "r²SCAN+rVV10", "starting_structure": "a measured one from the Crystallography Open Database"}, "values": {"r²SCAN_gap_without_the_coupling_eV": 3.19, "r²SCAN_gap_with_the_coupling_eV": 3.19, "valence_top_at": "zone-boundary point k = (0.5, 0, 0)", "conduction_bottom_at": "zone-boundary point k = (0.5, 0, 0)", "valence_spin_splitting_meV": 0, "valence_spin_splitting_coefficient_α_eV_Å": 0, "conduction_spin_splitting_meV": 0, "conduction_spin_splitting_coefficient_α_eV_Å": 0}, "ground_state": {"method": "r²SCAN+rVV10", "program": "dft", "energy_above_hull_meV_per_atom": 71, "magnetic_order": "none"}, "notes_on_the_results": {"notes": ["Without the coupling, neither edge is a threefold level that lies clear of the other bands, so no split-off energy is given.", "The remaining notes are on the crystal's structure and ground state.", "Its volume ends 8% smaller than in the measured structure from which it began. The calculation leaves out thermal and zero-point expansion."]}, "run_times": {"this_property": ["r²SCAN single point (44 atoms, 24 k-points): 27 s on 4 vCPUs (Intel Xeon).", "r²SCAN single point (44 atoms, 100 k-points): 13 s on 16 vCPUs (Intel Xeon).", "r²SCAN single point with band energies, 3 runs (44 atoms, 24 k-points): from 6 s (bands at 68 k-points) to 12 s (bands at 34 k-points) on 16 vCPUs, summing to 24 s.", "r²SCAN+SOC single point with band energies (44 atoms, 24 k-points, with a search for the band edges over many further k-points): 16 s on 16 vCPUs (AMD EPYC).", "Together these used 16 vCPU-minutes."]}}